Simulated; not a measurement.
{"formula": "Mg3Sb2", "space_group": "P-3m1", "property": "relaxed structure and ground state", "method": {"name": "RPBE", "program": "dft", "in_general": "The crystal is relaxed with density functional theory in a plane-wave PAW code, using RPBE, a GGA functional, with spin. DFT starts from a learned potential's guess (PET-MAD or PET-OMat) where that lies near the starting structure, and from the starting structure too where the guess goes far. A few collinear magnetic orders are tried wherever a moment survives, and the relaxation keeps the starting symmetry unless such an order lowers it. All this is at 0 K, for perfectly ordered crystals, without zero-point energy, spin–orbit coupling, a Hubbard U or long-range dispersion forces."}, "values": {"volume_Å3_per_atom": 27.38, "density_g_per_cm3": 3.84, "formation_energy_eV_per_atom": -0.376, "band_gap_eV": 0.14, "least_direct_gap_eV": 0.97, "magnetic_order": "none"}, "structure": {"cell": {"a": 4.642, "c": 7.336}, "sites": [["Mg", "1a", 0, 0, 0], ["Mg", "2d", "1/3", "2/3", 0.3672], ["Sb", "2d", "1/3", "2/3", 0.7734]], "relaxed_in": "RPBE", "starting_structure": "a measured one from the Crystallography Open Database", "before_relaxation": {"space_group": "P-3m1", "cell": {"a": 4.573, "c": 7.229}, "sites": [["Mg", "1a", 0, 0, 0], ["Mg", "2d", "1/3", "2/3", 0.37], ["Sb", "2d", "1/3", "2/3", 0.765]]}}, "measured": ["Measured at an unlisted temperature: a = 4.573 Å and c = 7.229 Å (Zeitschrift für Physikalische Chemie, Abteilung B: Chemie der Elementarprozesse, Aufbau der Materie 21, 138, 1933; COD 1539534). Cells that old were often given in kX units, and so may be 0.2% too short. The relaxed volume is 4.6% larger. In the measured cell, the relaxed fractional coordinates put every atom within 0.07 Å of its measured place."], "notes_on_the_results": {"notes": ["Relaxed Mg₃Sb₂: space group P-3m1, 5 atoms in the primitive cell, 27.38 Å³ per atom, 3.84 g/cm³", "Neighbours: Mg1 has 6 Sb at 3.15 Å [octahedron, angles 85 to 95°]. Mg2 has 4 Sb (3 at 2.87 and 1 at 2.98 Å) and 3 Mg at 3.31 Å. Sb has 7 Mg (3 at 2.87, 1 at 2.98 and 3 at 3.15 Å).", "Formation energy: −0.376 eV per atom, from hcp Mg (space group P6_3/mmc) and rhombohedral Sb (space group R-3m).", "Magnetism: no moments survive from a start with parallel spins.", "Band gap (RPBE): 0.14 eV, indirect, from Γ to a point near k = (0.42, 0, 0.34). The least direct gap is 0.97 eV, at Γ. Here k is in the reciprocal axes of the conventional cell."]}, "run_times": {"this_calculation": ["RPBE single point, 4 runs (5 atoms): from 1 s (108 k-points, light settings) to 5 s (100 k-points, spin-polarised) on 4 vCPUs, summing to 10 s.", "RPBE relaxation (5 atoms, 196 k-points, 5 steps): 12 s on 4 vCPUs (Intel Xeon).", "RPBE single point with band energies, 3 runs (5 atoms, 240 k-points): from 2 s (bands at 24 k-points) to 8 s (bands at 118 k-points) on 4 vCPUs, summing to 13 s.", "Together these used 2.3 vCPU-minutes."]}}